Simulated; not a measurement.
{"material": "amorphous Ge₀.₇Si₀.₃O₂ on monolayer WSe₂", "family": "amorphous insulators on monolayer channels", "design": {"channel": "WSe2", "host": "Ge", "guest": "Si", "share": 0.3, "nitrogen": 0}, "what": "one periodic stack of amorphous Ge₀.₇Si₀.₃O₂ and monolayer WSe₂, with two interfaces", "formula": "W12Ge32H8O96Se24Si14", "method": "A stack is periodic, with one perfect trigonal prismatic sheet of 12 formula units between the two faces of a film of the insulator. The film was melted and quenched alone by the learned potential PET-MAD, with every mass set to 25 u, and four hydrogens on each face, which extra anions balance (two H₂O in an oxide). Restraints kept it within 21 Å, the anions apart, and each hydrogen on an anion near its face. That potential, with D3's dispersion, laid the sheet on the film and set the stack's height. Then r²SCAN+rVV10 relaxed its atoms for up to about eight steps at Γ, and r²SCAN at one other k-point lined up the sheet and the film's middle by the potentials at their atoms. The insulator's edges are medians over 6 cells of the glass alone, which PET-MAD quenched and r²SCAN relaxed. They are from PBE0 with 1/ε∞ of exact exchange, in one snapshot of PET-MAD's zero-point and 300 K vibrations. The sheet is cut from the 2H crystal, as r²SCAN+rVV10 relaxes that. Its edges are the free sheet's in HSE06, each moved as spin–orbit coupling moves r²SCAN's. The code is our DFT code, but for the crystal, the spin–orbit shifts and the glass's ε∞, which are VASP's.", "check_against_measurements": {"summary": "This method failed its check, against 20 barriers for holes by photoemission on MoS₂ and WS₂ of one or more layers. A change of insulator was 1.31 eV off (root mean square), where 0.5 was allowed and predicting no change gives 1.28. The values were 1.0 eV off, and the worst, one each of TiO₂ and ZnO, 2.5 eV. Three changes of channel on silica were 0.95 eV off, against 0.57. Six conduction edges by internal photoemission were from 0.4 eV too low to 1.4 eV too high. These figures are from before hydrogen was tethered to the anions in the melt. The channel's gap, which the barrier for electrons subtracts, is unchecked, as are the density, the permittivity and the bonds.", "properties": {}}, "caveats": ["The barriers rest on the dipoles of the film's faces, which the potential and the assumed amount of hydrogen set, and the standard errors leave that out. The potential feels no long-range field, and nothing keeps a film unpolarised. So a stack's barriers are for the film's middle, between faces whose own can differ by 2 eV. An insulator that is grown on a sheet may meet it quite differently, and its screening of the sheet's gap isn't included.", "A stack has a gap if r²SCAN gives it over 0.3 eV at its one k-point. The others are averaged in, and the mean is unsound if they are the majority.", "By our own rule, a cell is partly crystallised if its cations' strongest Bragg peak is over half a perfect crystal's. Glassy ones have 0.15 to 0.4 of it, and some lie between.", "The hybrid's gaps of these glasses can miss those of real films by about 2 eV either way. Silica's is 9.9 eV against a measured 8.9 (Afanas'ev and Stesmans, 2000).", "The quick quench leaves defects in some films, such as molecules of water, or silicon with under four anions."], "this_stack": {"electron_barrier_ev": 2.864, "hole_barrier_ev": 2.819, "r2scan_gap_at_one_k_point_ev": 0.126}, "mean_of_all_stacks": {"electron_barrier_ev": 0.684, "hole_barrier_ev": 4.999, "percent_with_a_gap": 81.25}, "partly_crystallised": false, "strongest_bragg_peak_of_the_cations": 0.202, "closest_pair_across_without_hydrogen": {"atoms": "Se–O", "angstrom": 2.65}, "hydrogens_on_no_anion": 0, "oxygens_with_two_or_more_hydrogens": 1, "silicons_with_under_four_anions": 0, "quench_ps": 14.4, "structure_from_learned_potential": {"lattice_angstrom": [[11.424, 0.0, 0.0], [-5.712, 9.894, 0.0], [0.0, 0.0, 27.38]], "sites_fractional": [["W", 0.1637, 0.6578, 0.0458], ["Se", 0.8293, 0.323, 0.9859], ["Se", 0.83, 0.3233, 0.1072], ["W", 0.3306, 0.99, 0.0459], ["Se", 0.9958, 0.6561, 0.9856], ["Se", 0.9974, 0.6573, 0.1069], ["W", 0.1621, 0.1553, 0.0464], ["Se", 0.8306, 0.8229, 0.9852], ["Se", 0.8295, 0.8235, 0.1065], ["W", 0.3294, 0.4896, 0.046], ["Se", 0.9968, 0.1568, 0.9851], ["Se", 0.9957, 0.1564, 0.107], ["W", 0.4972, 0.8236, 0.0455], ["Se", 0.1623, 0.49, 0.9851], ["Se", 0.1632, 0.4909, 0.1064], ["W", 0.4962, 0.323, 0.0462], ["Se", 0.163, 0.9894, 0.9853], ["Se", 0.1649, 0.99, 0.1069], ["W", 0.6631, 0.6562, 0.0461], ["Se", 0.3278, 0.3213, 0.9862], ["Se", 0.3295, 0.3231, 0.107], ["W", 0.8304, 0.9902, 0.0459], ["Se", 0.4968, 0.6556, 0.9853], ["Se", 0.4963, 0.6571, 0.1065], ["W", 0.6634, 0.1565, 0.0467], ["Se", 0.3301, 0.8234, 0.9848], ["Se", 0.3318, 0.8244, 0.1058], ["W", 0.8298, 0.4897, 0.0463], ["Se", 0.4973, 0.1565, 0.9858], ["Se", 0.4962, 0.1569, 0.1069], ["W", 0.9972, 0.8238, 0.0463], ["Se", 0.6638, 0.4898, 0.9858], ["Se", 0.6627, 0.49, 0.1068], ["W", 0.9958, 0.323, 0.046], ["Se", 0.6642, 0.9912, 0.9851], ["Se", 0.6634, 0.9892, 0.1066], ["O", 0.6915, 0.2413, 0.5901], ["O", 0.5835, 0.9802, 0.7361], ["O", 0.8449, 0.7008, 0.232], ["Ge", 0.2096, 0.1371, 0.3743], ["Ge", 0.027, 0.8645, 0.4314], ["O", 0.0737, 0.2143, 0.6843], ["O", 0.013, 0.6819, 0.7665], ["O", 0.2496, 0.6997, 0.6131], ["Si", 0.7472, 0.6447, 0.2802], ["Ge", 0.0726, 0.0486, 0.5276], ["Ge", 0.4492, 0.5316, 0.8506], ["O", 0.0772, 0.9226, 0.4906], ["O", 0.4615, 0.2617, 0.5548], ["O", 0.7261, 0.5868, 0.7655], ["Ge", 0.9449, 0.0448, 0.6872], ["Si", 0.5355, 0.9286, 0.5198], ["O", 0.1487, 0.001, 0.5794], ["O", 0.6156, 0.658, 0.8367], ["O", 0.6575, 0.7722, 0.7284], ["O", 0.3327, 0.1581, 0.3328], ["O", 0.1335, 0.3263, 0.439], ["Ge", 0.4935, 0.294, 0.865], ["O", 0.8408, 0.4713, 0.652], ["O", 0.1311, 0.2185, 0.3483], ["Ge", 0.4501, 0.3414, 0.6076], ["O", 0.6697, 0.9775, 0.5528], ["O", 0.4463, 0.7334, 0.7852], ["Ge", 0.7955, 0.4696, 0.3516], ["O", 0.9479, 0.4874, 0.3708], ["Ge", 0.0743, 0.9033, 0.6307], ["O", 0.6414, 0.3142, 0.8918], ["O", 0.9975, 0.4403, 0.7477], ["O", 0.1864, 0.6633, 0.708], ["O", 0.9988, 0.0085, 0.7429], ["Ge", 0.7139, 0.7078, 0.4557], ["Si", 0.6223, 0.3546, 0.2604], ["O", 0.4326, 0.7439, 0.6786], ["O", 0.215, 0.7285, 0.2044], ["O", 0.1824, 0.9603, 0.6833], ["O", 0.6972, 0.4266, 0.4031], ["O", 0.7923, 0.0414, 0.6809], ["O", 0.9339, 0.916, 0.6501], ["O", 0.7023, 0.3629, 0.2094], ["Ge", 0.2522, 0.5316, 0.4275], ["Si", 0.7481, 0.6501, 0.8198], ["Ge", 0.7381, 0.4625, 0.4652], ["O", 0.6175, 0.4957, 0.266], ["O", 0.3546, 0.137, 0.8801], ["O", 0.085, 0.9701, 0.3806], ["Ge", 0.9654, 0.213, 0.4586], ["O", 0.2424, 0.4932, 0.662], ["O", 0.9817, 0.0747, 0.4716], ["O", 0.2159, 0.5091, 0.3635], ["O", 0.3589, 0.8534, 0.8617], ["O", 0.8853, 0.7979, 0.8207], ["O", 0.5569, 0.8824, 0.368], ["O", 0.83, 0.1647, 0.7644], ["Si", 0.7695, 0.9182, 0.2831], ["O", 0.7036, 0.3443, 0.3074], ["Si", 0.7282, 0.1049, 0.7184], ["O", 0.2069, 0.5256, 0.5433], ["Si", 0.9075, 0.5784, 0.6065], ["O", 0.0378, 0.3025, 0.5978], ["Ge", 0.033, 0.4053, 0.5521], ["O", 0.5115, 0.3174, 0.8015], ["O", 0.2444, 0.9226, 0.2723], ["O", 0.7169, 0.6219, 0.6639], ["Ge", 0.162, 0.0317, 0.7372], ["O", 0.3654, 0.4846, 0.4576], ["O", 0.8836, 0.1903, 0.4018], ["O", 0.1706, 0.733, 0.5231], ["O", 0.9358, 0.0285, 0.5653], ["O", 0.6956, 0.7715, 0.5963], ["Si", 0.2615, 0.6867, 0.5544], ["O", 0.9222, 0.4693, 0.8981], ["Ge", 0.0778, 0.6554, 0.47], ["O", 0.64, 0.9403, 0.2766], ["O", 0.6733, 0.3032, 0.4906], ["Si", 0.5212, 0.8059, 0.4203], ["Ge", 0.5804, 0.2132, 0.5413], ["Ge", 0.9486, 0.8718, 0.2093], ["O", 0.3032, 0.212, 0.4272], ["O", 0.2096, 0.2243, 0.5226], ["O", 0.7107, 0.7591, 0.2969], ["Ge", 0.7706, 0.904, 0.555], ["Ge", 0.5274, 0.8093, 0.7312], ["Ge", 0.0386, 0.801, 0.8116], ["O", 0.465, 0.4206, 0.8911], ["O", 0.8519, 0.9469, 0.2319], ["O", 0.3434, 0.4276, 0.8038], ["O", 0.3834, 0.78, 0.2934], ["Ge", 0.9094, 0.3203, 0.7935], ["O", 0.0042, 0.3168, 0.8428], ["Ge", 0.3352, 0.7092, 0.8319], ["O", 0.6491, 0.5456, 0.4802], ["O", 0.5969, 0.7187, 0.419], ["Ge", 0.4051, 0.3497, 0.7639], ["O", 0.7876, 0.3578, 0.8144], ["O", 0.966, 0.5061, 0.5707], ["Si", 0.7904, 0.4255, 0.867], ["O", 0.104, 0.611, 0.2896], ["O", 0.7018, 0.2176, 0.6945], ["Ge", 0.1656, 0.3301, 0.6391], ["O", 0.1743, 0.9575, 0.7927], ["O", 0.525, 0.5143, 0.5955], ["O", 0.1091, 0.5277, 0.4535], ["Ge", 0.3838, 0.0774, 0.2927], ["O", 0.1099, 0.7704, 0.4234], ["O", 0.4997, 0.0404, 0.3186], ["O", 0.7656, 0.8273, 0.5004], ["O", 0.3671, 0.6122, 0.8749], ["O", 0.5414, 0.3126, 0.6537], ["Si", 0.6807, 0.627, 0.6069], ["Si", 0.0939, 0.6005, 0.756], ["Ge", 0.6409, 0.6134, 0.7184], ["O", 0.4781, 0.47, 0.7175], ["O", 0.8273, 0.6211, 0.3242], ["Ge", 0.2656, 0.3084, 0.4671], ["O", 0.2907, 0.1995, 0.7374], ["Si", 0.2748, 0.6477, 0.6648], ["Ge", 0.0719, 0.4857, 0.3338], ["O", 0.3612, 0.7091, 0.427], ["O", 0.5722, 0.9182, 0.4632], ["O", 0.0181, 0.729, 0.6243], ["O", 0.0898, 0.7694, 0.8688], ["O", 0.9294, 0.2934, 0.5062], ["Ge", 0.6948, 0.3129, 0.647], ["O", 0.176, 0.6164, 0.8065], ["O", 0.9043, 0.5736, 0.4818], ["O", 0.9848, 0.3198, 0.3087], ["Ge", 0.9646, 0.1863, 0.347], ["O", 0.856, 0.7542, 0.4192], ["O", 0.4923, 0.0428, 0.5258], ["O", 0.7851, 0.5898, 0.5791], ["O", 0.2841, 0.2829, 0.6237], ["O", 0.7714, 0.5565, 0.8576], ["O", 0.5069, 0.0042, 0.2036], ["O", 0.8661, 0.0234, 0.324], ["Si", 0.5182, 0.9094, 0.3151], ["Ge", 0.2375, 0.7638, 0.2674], ["O", 0.4788, 0.2144, 0.252], ["O", 0.4173, 0.7814, 0.5384], ["H", 0.5399, 0.0994, 0.2082], ["H", 0.5725, 0.9879, 0.2201], ["H", 0.1571, 0.6322, 0.2011], ["H", 0.7847, 0.4475, 0.205], ["H", 0.3144, 0.0814, 0.8513], ["H", 0.037, 0.6732, 0.8778], ["H", 0.9971, 0.376, 0.8674], ["H", 0.2685, 0.839, 0.8689]]}, "structure_after_r2scan": {"lattice_angstrom": [[11.424, 0.0, 0.0], [-5.712, 9.894, 0.0], [0.0, 0.0, 27.38]], "sites_fractional": [["W", 0.1516, 0.6374, 0.043], ["Se", 0.819, 0.3025, 0.982], ["Se", 0.8203, 0.3023, 0.1051], ["W", 0.3202, 0.9674, 0.043], ["Se", 0.9835, 0.6357, 0.9828], ["Se", 0.9858, 0.6353, 0.1049], ["W", 0.1499, 0.1353, 0.0439], ["Se", 0.8211, 0.8021, 0.9825], ["Se", 0.8192, 0.8021, 0.1041], ["W", 0.3187, 0.4674, 0.043], ["Se", 0.9854, 0.1361, 0.9821], ["Se", 0.9843, 0.1368, 0.1044], ["W", 0.4885, 0.8051, 0.0426], ["Se", 0.1528, 0.471, 0.9815], ["Se", 0.1534, 0.471, 0.104], ["W", 0.4892, 0.3052, 0.0432], ["Se", 0.1532, 0.97, 0.9822], ["Se", 0.1566, 0.9719, 0.1047], ["W", 0.6502, 0.6354, 0.0432], ["Se", 0.3177, 0.2999, 0.9828], ["Se", 0.3203, 0.303, 0.1043], ["W", 0.8195, 0.968, 0.0432], ["Se", 0.4855, 0.6353, 0.9821], ["Se", 0.4844, 0.6362, 0.1041], ["W", 0.6504, 0.1372, 0.0442], ["Se", 0.3198, 0.8024, 0.9814], ["Se", 0.3214, 0.8028, 0.1038], ["W", 0.8187, 0.466, 0.0437], ["Se", 0.4859, 0.1355, 0.9823], ["Se", 0.4842, 0.1363, 0.1046], ["W", 0.9901, 0.806, 0.0443], ["Se", 0.6545, 0.4717, 0.9824], ["Se", 0.6531, 0.4704, 0.1047], ["W", 0.9871, 0.3057, 0.0428], ["Se", 0.6545, 0.9723, 0.9821], ["Se", 0.653, 0.97, 0.1043], ["O", 0.6926, 0.2469, 0.5903], ["O", 0.5848, 0.9822, 0.7374], ["O", 0.8658, 0.7182, 0.2326], ["Ge", 0.2136, 0.1437, 0.3775], ["Ge", 0.0264, 0.87, 0.4332], ["O", 0.0716, 0.2164, 0.6844], ["O", 0.0162, 0.6874, 0.7671], ["O", 0.2536, 0.704, 0.6143], ["Si", 0.7615, 0.6544, 0.2789], ["Ge", 0.0734, 0.0541, 0.5291], ["Ge", 0.4506, 0.5335, 0.8512], ["O", 0.0764, 0.9268, 0.4926], ["O", 0.462, 0.2676, 0.5556], ["O", 0.7272, 0.5867, 0.767], ["Ge", 0.9438, 0.047, 0.6875], ["Si", 0.5363, 0.9347, 0.5204], ["O", 0.1497, 0.0074, 0.5808], ["O", 0.619, 0.6575, 0.8392], ["O", 0.6632, 0.7767, 0.7309], ["O", 0.3427, 0.16, 0.34], ["O", 0.1363, 0.3324, 0.4396], ["Ge", 0.4872, 0.2914, 0.864], ["O", 0.8423, 0.4749, 0.6528], ["O", 0.138, 0.2239, 0.3479], ["Ge", 0.4514, 0.3468, 0.6088], ["O", 0.6702, 0.9828, 0.5536], ["O", 0.4469, 0.7305, 0.785], ["Ge", 0.8006, 0.4777, 0.3527], ["O", 0.9514, 0.4921, 0.3721], ["Ge", 0.0754, 0.9071, 0.6315], ["O", 0.6342, 0.3072, 0.8902], ["O", 0.0032, 0.4471, 0.748], ["O", 0.1952, 0.6724, 0.71], ["O", 0.9978, 0.0115, 0.7435], ["Ge", 0.7138, 0.7146, 0.4562], ["Si", 0.6272, 0.359, 0.261], ["O", 0.4384, 0.7451, 0.6791], ["O", 0.2089, 0.7411, 0.2055], ["O", 0.1837, 0.9645, 0.684], ["O", 0.7011, 0.4372, 0.4038], ["O", 0.79, 0.0412, 0.6807], ["O", 0.934, 0.918, 0.6509], ["O", 0.7007, 0.3443, 0.2113], ["Ge", 0.2535, 0.5381, 0.4293], ["Si", 0.7508, 0.6493, 0.8215], ["Ge", 0.7397, 0.4706, 0.4662], ["O", 0.6348, 0.5068, 0.2616], ["O", 0.3467, 0.1356, 0.879], ["O", 0.0846, 0.9782, 0.3831], ["Ge", 0.968, 0.2188, 0.4589], ["O", 0.2411, 0.4956, 0.6641], ["O", 0.9826, 0.0802, 0.4729], ["O", 0.2205, 0.5168, 0.3649], ["O", 0.3696, 0.8608, 0.8616], ["O", 0.8865, 0.7984, 0.8225], ["O", 0.5547, 0.8891, 0.3683], ["O", 0.8335, 0.1686, 0.7634], ["Si", 0.7744, 0.9247, 0.2824], ["O", 0.7087, 0.3523, 0.3085], ["Si", 0.7281, 0.1071, 0.7183], ["O", 0.2087, 0.5301, 0.5442], ["Si", 0.9089, 0.5826, 0.6073], ["O", 0.0386, 0.3072, 0.5984], ["Ge", 0.0346, 0.4102, 0.5527], ["O", 0.5105, 0.3201, 0.801], ["O", 0.2474, 0.934, 0.274], ["O", 0.7206, 0.6275, 0.665], ["Ge", 0.1621, 0.0373, 0.7372], ["O", 0.3663, 0.4926, 0.4605], ["O", 0.8888, 0.1949, 0.4014], ["O", 0.1715, 0.7374, 0.5247], ["O", 0.9356, 0.0331, 0.5666], ["O", 0.697, 0.7764, 0.5973], ["Si", 0.2635, 0.6913, 0.5554], ["O", 0.911, 0.4495, 0.9013], ["Ge", 0.0789, 0.6616, 0.4714], ["O", 0.6417, 0.9409, 0.2765], ["O", 0.6741, 0.3107, 0.4912], ["Si", 0.5214, 0.8129, 0.4208], ["Ge", 0.5813, 0.2196, 0.5417], ["Ge", 0.9504, 0.884, 0.2063], ["O", 0.3046, 0.2186, 0.4308], ["O", 0.2076, 0.2315, 0.5251], ["O", 0.7209, 0.7662, 0.2952], ["Ge", 0.7705, 0.9089, 0.5559], ["Ge", 0.5316, 0.8119, 0.7319], ["Ge", 0.0417, 0.8075, 0.8116], ["O", 0.4633, 0.4197, 0.8917], ["O", 0.8536, 0.9557, 0.2301], ["O", 0.3438, 0.4309, 0.8044], ["O", 0.3848, 0.7889, 0.2923], ["Ge", 0.9139, 0.3238, 0.7924], ["O", 0.0085, 0.3166, 0.841], ["Ge", 0.3394, 0.7134, 0.8321], ["O", 0.6496, 0.5527, 0.481], ["O", 0.5981, 0.7265, 0.4192], ["Ge", 0.4052, 0.3548, 0.7635], ["O", 0.7915, 0.3595, 0.8142], ["O", 0.9671, 0.5102, 0.5714], ["Si", 0.7855, 0.4184, 0.8675], ["O", 0.1065, 0.6176, 0.2905], ["O", 0.7011, 0.2197, 0.6946], ["Ge", 0.1655, 0.3339, 0.6399], ["O", 0.1762, 0.9648, 0.793], ["O", 0.5268, 0.5198, 0.5971], ["O", 0.1094, 0.5334, 0.4545], ["Ge", 0.3884, 0.0875, 0.2948], ["O", 0.1103, 0.7767, 0.4248], ["O", 0.5102, 0.0513, 0.3151], ["O", 0.7675, 0.8331, 0.5014], ["O", 0.3697, 0.6158, 0.8755], ["O", 0.5435, 0.3182, 0.6547], ["Si", 0.6828, 0.6323, 0.6081], ["Si", 0.0989, 0.6072, 0.7569], ["Ge", 0.6454, 0.6179, 0.7198], ["O", 0.481, 0.4772, 0.7181], ["O", 0.8366, 0.6288, 0.324], ["Ge", 0.2674, 0.3164, 0.4699], ["O", 0.2884, 0.206, 0.737], ["Si", 0.2792, 0.6519, 0.666], ["Ge", 0.0767, 0.493, 0.3351], ["O", 0.3619, 0.7158, 0.4285], ["O", 0.574, 0.9252, 0.4638], ["O", 0.0204, 0.7332, 0.6251], ["O", 0.098, 0.7825, 0.8691], ["O", 0.9314, 0.2992, 0.5064], ["Ge", 0.6959, 0.3171, 0.6474], ["O", 0.1774, 0.6234, 0.8087], ["O", 0.9054, 0.5806, 0.4835], ["O", 0.9925, 0.3281, 0.309], ["Ge", 0.972, 0.1935, 0.3471], ["O", 0.8559, 0.7601, 0.4198], ["O", 0.4932, 0.0492, 0.5263], ["O", 0.7862, 0.594, 0.5801], ["O", 0.286, 0.2884, 0.6256], ["O", 0.7768, 0.5558, 0.8591], ["O", 0.5272, 0.0227, 0.2], ["O", 0.8721, 0.0323, 0.3224], ["Si", 0.5211, 0.9158, 0.3146], ["Ge", 0.2369, 0.7735, 0.2686], ["O", 0.4755, 0.2284, 0.2552], ["O", 0.4188, 0.7869, 0.5387], ["H", 0.5705, 0.1196, 0.2047], ["H", 0.5817, 0.9963, 0.2192], ["H", 0.1439, 0.6459, 0.2027], ["H", 0.7978, 0.3917, 0.213], ["H", 0.3013, 0.0831, 0.85], ["H", 0.0477, 0.6871, 0.8778], ["H", 0.9972, 0.3689, 0.8672], ["H", 0.2816, 0.853, 0.8676]]}, "definitions": "The barrier for holes is the channel's valence edge less the insulator's, and that for electrons is the insulator's conduction edge less the channel's. By our own rule, the glass's valence edge passes over one filled level for every 20 anions, which in oxides usually puts it 0.2 to 0.7 eV under the highest, and with nitrogen can put it further. Its conduction edge passes over up to as many empty levels that are spread over fewer than ten atoms.", "run_times": ["r²SCAN and HSE06 on the channel in our DFT code, 2 runs (3 to 12 atoms): 24 to 45 s each on 16 vCPUs (AMD EPYC, Intel Xeon).", "melt, quench and vibrations of the glass with PET-MAD, 6 runs (111 atoms): 1,515 to 1,641 s each on 4 vCPUs (AMD EPYC).", "r²SCAN relaxation of the glass in our DFT code, 6 runs (111 atoms): 100 to 684 s each on 16 vCPUs (AMD EPYC).", "levels of the glass in our DFT code, once with HSE06 and twice with dielectric-dependent PBE0, 6 runs (111 atoms): 326 to 715 s each on 16 vCPUs (AMD EPYC, Intel Xeon).", "melt and quench of the film with PET-MAD, 16 runs (150 atoms): 1,009 to 2,237 s each on 4 vCPUs (AMD EPYC, Intel Xeon).", "relaxation of the sheet on the film with PET-MAD and D3, 16 runs (186 atoms): 239 to 808 s each on 4 vCPUs (AMD EPYC, Intel Xeon).", "r²SCAN+rVV10 relaxation of the stack in our DFT code, 16 runs (186 atoms): 89 to 171 s each on 16 vCPUs (AMD EPYC, Intel Xeon)."]}